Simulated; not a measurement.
{"formula": "WCl4", "space_group": "C2/m", "property": "cell", "units": {"volume": "Å³ per atom", "a": "Å", "b": "Å", "c": "Å", "β": "degrees"}, "notes": ["A calculated cell leaves out zero-point and thermal expansion, unless its method names them.", "The starting structure is a calculated one from the Materials Project, with 10 atoms in the primitive cell.", "The ground states with a U are in r²SCAN+U+rVV10 (U = 3 eV on W) and PBE+U (U = 6.2 eV on W).", "Each ground state has the lowest of a few collinear magnetic orders, which needn't be the real crystal's.", "A method without structure_from relaxed the crystal itself. Its time sums all of its runs on this crystal, with any search of magnetic orders. A method with structure_from starts from that ground state, whose runs its time leaves out, and so does one with relaxed_again_from, which then relaxes the crystal by its own method. Runs on elements and free atoms, which many crystals share, are mostly left out too. Machines differ, so like runs' times can differ severalfold. K-points are counted before symmetry."], "caution": "Some of these results are doubtful; see the notes after them.", "calculated": {"learned potentials": [{"method": "MACE-MPA-0 (a learned potential that was trained on PBE), at its own relaxed structure and not DFT's", "program": "UPET 0.3.1; MACE 0.3.16; ASE 3.30", "calculation": "a look by learned potentials", "qualified_as": {"volume": "in space group Immm"}, "notes": ["If its parts are held together only weakly, the volume can be far off, since the energy then changes little with the gaps between them and no potential has dispersion."], "values": {"volume": 28.78}, "vCPU_hours": 0.79, "longest_run": "The learned potentials MACE-MPA-0, PET-MAD, PET-OMat and PET-OMATPES, relaxation in each (20 atoms): 76 s on 4 vCPUs (AMD EPYC)", "time_is_shared_with": ["PET-OMATPES", "PET-OMat"]}, {"method": "PET-OMat (a learned potential that was trained on PBE), at its own relaxed structure and not DFT's", "program": "UPET 0.3.1; MACE 0.3.16; ASE 3.30", "calculation": "a look by learned potentials", "qualified_as": {"volume": "in space group P-1"}, "notes": ["If its parts are held together only weakly, the volume can be far off, since the energy then changes little with the gaps between them and no potential has dispersion."], "values": {"volume": 29.39}, "vCPU_hours": 0.79, "longest_run": "The learned potentials MACE-MPA-0, PET-MAD, PET-OMat and PET-OMATPES, relaxation in each (20 atoms): 76 s on 4 vCPUs (AMD EPYC)", "time_is_shared_with": ["PET-OMATPES", "MACE-MPA-0"]}, {"method": "PET-OMATPES (a learned potential that was trained on r²SCAN), at its own relaxed structure and not DFT's", "program": "UPET 0.3.1; MACE 0.3.16; ASE 3.30", "calculation": "a look by learned potentials", "notes": ["If its parts are held together only weakly, the volume can be far off, since the energy then changes little with the gaps between them and no potential has dispersion."], "values": {"volume": 24.42}, "vCPU_hours": 0.79, "longest_run": "The learned potentials MACE-MPA-0, PET-MAD, PET-OMat and PET-OMATPES, relaxation in each (20 atoms): 76 s on 4 vCPUs (AMD EPYC)", "time_is_shared_with": ["PET-OMat", "MACE-MPA-0"]}], "the local density approximation": [{"method": "LDA", "program": "our DFT code", "values": {"volume": 21.36, "a": 11.347, "b": 6.343, "c": 7.942, "β": 131.65}, "magnetic_order": "none", "vCPU_hours": 0.36, "longest_run": "Our DFT code, LDA single point (20 atoms, 48 k-points, spin-polarised, light settings): 18 s on 4 vCPUs (AMD EPYC)"}], "GGAs": [{"method": "AM05", "program": "VASP 6.6.1", "caution": "Some of these results are doubtful; see the notes after them.", "values": {"volume": 49.68, "a": 17.699, "b": 6.436, "c": 11.463, "β": 130.45}, "magnetic_order": "none"}, {"method": "BLYP", "program": "our DFT code", "caution": "Some of these results are doubtful; see the notes after them.", "values": {"volume": 63.61, "a": 19.607, "b": 6.638, "c": 13.185, "β": 132.15}, "magnetic_order": "none", "vCPU_hours": 0.68, "longest_run": "Our DFT code, BLYP relaxation (10 atoms, 100 k-points, 29 steps): 1.8 min on 16 vCPUs (Intel Xeon)"}, {"method": "PBE", "program": "VASP 6.6.1", "values": {"volume": 29.44, "a": 13.481, "b": 6.505, "c": 8.81, "β": 130.36}, "magnetic_order": "none"}, {"method": "PBE", "program": "our DFT code", "values": {"volume": 29.48}, "magnetic_order": "none", "vCPU_hours": 0.21, "longest_run": "Our DFT code, PBE relaxation (10 atoms, 100 k-points, 10 steps): 17 s on 16 vCPUs (AMD EPYC)"}, {"method": "PBEsol", "program": "our DFT code", "values": {"volume": 24.83, "a": 12.242, "b": 6.403, "c": 8.386, "β": 130.93}, "magnetic_order": "none", "vCPU_hours": 0.22, "longest_run": "Our DFT code, PBEsol relaxation (10 atoms, 100 k-points, 12 steps): 17 s on 16 vCPUs (AMD EPYC)"}, {"method": "PBEsol", "program": "VASP 6.6.1", "values": {"volume": 24.81, "a": 12.241, "b": 6.402, "c": 8.37, "β": 130.84}, "magnetic_order": "none"}, {"method": "revPBE", "program": "our DFT code", "caution": "Some of these results are doubtful; see the notes after them.", "values": {"volume": 38.81}, "magnetic_order": "none", "vCPU_hours": 0.29, "longest_run": "Our DFT code, revPBE relaxation (10 atoms, 100 k-points, 15 steps): 23 s on 16 vCPUs (AMD EPYC)"}, {"method": "RPBE", "program": "our DFT code", "caution": "Some of these results are doubtful; see the notes after them.", "values": {"volume": 34.22}, "magnetic_order": "none", "vCPU_hours": 0.33, "longest_run": "Our DFT code, RPBE relaxation (10 atoms, 100 k-points, 13 steps): 39 s on 16 vCPUs (AMD EPYC)"}], "GGAs with dispersion forces": [{"method": "BEEF-vdW", "program": "VASP 6.6.1", "values": {"volume": 26.18, "a": 12.527, "b": 6.548, "c": 8.38, "β": 130.39}, "magnetic_order": "none"}, {"method": "optB86b-vdW", "program": "VASP 6.6.1", "values": {"volume": 23.07, "a": 11.726, "b": 6.445, "c": 8.147, "β": 131.45}, "magnetic_order": "none"}, {"method": "optB88-vdW", "program": "VASP 6.6.1", "values": {"volume": 23.28, "a": 11.754, "b": 6.481, "c": 8.147, "β": 131.39}, "magnetic_order": "none"}, {"method": "PBE+D3", "program": "our DFT code", "values": {"volume": 23.41, "a": 11.822, "b": 6.452, "c": 8.176, "β": 131.34}, "magnetic_order": "none", "vCPU_hours": 0.36, "longest_run": "Our DFT code, PBE+D3 relaxation (10 atoms, 100 k-points, 8 steps): 15 s on 16 vCPUs (AMD EPYC)"}, {"method": "rev-vdW-DF2", "program": "VASP 6.6.1", "values": {"volume": 23.13, "a": 11.734, "b": 6.452, "c": 8.148, "β": 131.42}, "magnetic_order": "none"}, {"method": "revPBE+D3", "program": "our DFT code", "values": {"volume": 22.74, "a": 11.615, "b": 6.448, "c": 8.133, "β": 131.7}, "magnetic_order": "none", "vCPU_hours": 0.38, "longest_run": "Our DFT code, revPBE+D3 relaxation (10 atoms, 100 k-points, 8 steps): 15 s on 16 vCPUs (AMD EPYC)"}, {"method": "rVV10", "program": "VASP 6.6.1", "values": {"volume": 23.24, "a": 11.709, "b": 6.526, "c": 8.113, "β": 131.43}, "magnetic_order": "none"}, {"method": "vdW-DF-cx", "program": "VASP 6.6.1", "values": {"volume": 23.43, "a": 11.825, "b": 6.421, "c": 8.248, "β": 131.57}, "magnetic_order": "none"}, {"method": "vdW-DF2", "program": "VASP 6.6.1", "values": {"volume": 25.21, "a": 12.131, "b": 6.656, "c": 8.279, "β": 131.04}, "magnetic_order": "none"}, {"method": "vdW-DF3-opt2", "program": "VASP 6.6.1", "values": {"volume": 22.71, "a": 11.629, "b": 6.438, "c": 8.102, "β": 131.52}, "magnetic_order": "none"}], "meta-GGAs": [{"method": "LAK", "program": "VASP 6.6.1", "values": {"volume": 24.01, "a": 11.873, "b": 6.611, "c": 8.159, "β": 131.43}, "magnetic_order": "antiferromagnetic"}, {"method": "MS2", "program": "VASP 6.6.1", "values": {"volume": 25.89, "a": 12.557, "b": 6.44, "c": 8.404, "β": 130.35}, "magnetic_order": "none"}, {"method": "revTPSS", "program": "VASP 6.6.1", "caution": "Some of these results are doubtful; see the notes after them.", "values": {"volume": 32.96}, "magnetic_order": "none"}, {"method": "r²SCAN", "program": "our DFT code", "values": {"volume": 24.79, "a": 12.199, "b": 6.465, "c": 8.307, "β": 130.83}, "magnetic_order": "none", "vCPU_hours": 0.38, "longest_run": "Our DFT code, r²SCAN relaxation (10 atoms, 100 k-points, 11 steps): 35 s on 16 vCPUs (AMD EPYC)"}, {"method": "r²SCAN", "program": "VASP 6.6.1", "values": {"volume": 24.73, "a": 12.195, "b": 6.461, "c": 8.294, "β": 130.82}, "magnetic_order": "none"}, {"method": "r²SCAN", "program": "ABINIT 10.8.3", "values": {"volume": 24.8, "a": 12.201, "b": 6.468, "c": 8.288, "β": 130.68}, "magnetic_order": "none"}, {"method": "r²SCAN+D3", "program": "our DFT code", "values": {"volume": 23.27, "a": 11.818, "b": 6.441, "c": 8.123, "β": 131.17}, "magnetic_order": "none", "vCPU_hours": 0.27, "longest_run": "Our DFT code, r²SCAN+D3 relaxation (10 atoms, 100 k-points, 7 steps): 24 s on 16 vCPUs (Intel Xeon)"}, {"method": "r²SCAN+D4", "program": "our DFT code", "values": {"volume": 23.51, "a": 11.879, "b": 6.446, "c": 8.147, "β": 131.09}, "magnetic_order": "none", "vCPU_hours": 0.25, "longest_run": "Our DFT code, r²SCAN+D4 single point (10 atoms, 6×6×6 k-mesh): 20 s on 4 vCPUs (AMD EPYC)"}, {"method": "r²SCAN+rVV10", "program": "our DFT code", "values": {"volume": 22.98, "a": 11.727, "b": 6.435, "c": 8.112, "β": 131.33}, "magnetic_order": "none", "vCPU_hours": 0.42, "longest_run": "Our DFT code, r²SCAN+rVV10 relaxation (10 atoms, 100 k-points, 8 steps): 33 s on 16 vCPUs (AMD EPYC)"}, {"method": "r²SCAN-L", "program": "VASP 6.6.1", "values": {"volume": 24.46, "a": 12.123, "b": 6.461, "c": 8.261, "β": 130.9}, "magnetic_order": "none"}, {"method": "SCAN", "program": "VASP 6.6.1", "values": {"volume": 24.16, "a": 12.112, "b": 6.441, "c": 8.192, "β": 130.88}, "magnetic_order": "none"}], "functionals with a Hubbard U": [{"method": "PBE+U", "program": "our DFT code", "caution": "Some of these results are doubtful; see the notes after them.", "values": {"volume": 31.64}, "magnetic_order": "ferromagnetic, undecided", "vCPU_hours": 2.8, "longest_run": "Our DFT code, PBE+U relaxation (10 atoms, 100 k-points, spin-polarised, 14 steps): 98 s on 16 vCPUs (Intel Xeon)", "notes_on_the_results": {"notes": ["Its relaxed structure has space group Cmmm."]}}, {"method": "r²SCAN+U+rVV10", "program": "our DFT code", "values": {"volume": 24.61}, "magnetic_order": "antiferromagnetic", "vCPU_hours": 8.7, "longest_run": "Our DFT code, r²SCAN+U+rVV10 search for the lowest filling of the orbitals (20 atoms, 8 k-points, spin-polarised, light settings): 5.8 min on 4 vCPUs (AMD EPYC)", "notes_on_the_results": {"notes": ["Its relaxed structure has space group P-1."]}}], "hybrid functionals": [{"method": "B3LYP", "program": "our DFT code", "caution": "Some of these results are doubtful; see the notes after them.", "values": {"volume": 53.32, "a": 18.13, "b": 6.558, "c": 11.978, "β": 131.51}, "magnetic_order": "none", "vCPU_hours": 4.9, "longest_run": "Our DFT code, B3LYP relaxation (10 atoms, 45 k-points, 21 steps): 8.6 min on 16 vCPUs (AMD EPYC)"}, {"method": "HSE06", "program": "our DFT code", "values": {"volume": 28.64}, "magnetic_order": "none", "vCPU_hours": 2.7, "longest_run": "Our DFT code, HSE06 single point (10 atoms, 45 k-points): 2.4 min on 16 vCPUs (AMD EPYC)"}, {"method": "HSE06+D3", "program": "our DFT code", "values": {"volume": 22.61, "a": 11.686, "b": 6.39, "c": 8.05, "β": 131.21}, "magnetic_order": "none", "vCPU_hours": 2.5, "longest_run": "Our DFT code, HSE06+D3 single point (10 atoms, 45 k-points, spin-polarised): 3.0 min on 16 vCPUs (AMD EPYC)"}, {"method": "HSEsol", "program": "our DFT code", "values": {"volume": 25.16, "a": 12.368, "b": 6.38, "c": 8.372, "β": 130.38}, "magnetic_order": "none", "vCPU_hours": 8.2, "longest_run": "Our DFT code, HSEsol relaxation (10 atoms, 45 k-points, 14 steps): 13 min on 16 vCPUs (AMD EPYC)"}, {"method": "PBE0", "program": "our DFT code", "values": {"volume": 28.71, "a": 13.393, "b": 6.445, "c": 8.708, "β": 130.2}, "magnetic_order": "none", "vCPU_hours": 3.1, "longest_run": "Our DFT code, PBE0 single point (10 atoms, 45 k-points, spin-polarised): 2.6 min on 16 vCPUs (AMD EPYC)"}, {"method": "r²SCAN0", "program": "our DFT code", "values": {"volume": 24.82, "a": 12.259, "b": 6.427, "c": 8.292, "β": 130.55}, "magnetic_order": "none", "vCPU_hours": 3.0, "longest_run": "Our DFT code, r²SCAN0 single point (10 atoms, 45 k-points, spin-polarised): 3.5 min on 16 vCPUs (AMD EPYC)"}, {"method": "r²SCANh", "program": "our DFT code", "values": {"volume": 24.82, "a": 12.227, "b": 6.449, "c": 8.302, "β": 130.7}, "magnetic_order": "none", "vCPU_hours": 3.1, "longest_run": "Our DFT code, r²SCANh single point (10 atoms, 45 k-points, spin-polarised): 3.5 min on 16 vCPUs (Intel Xeon)"}]}, "without_a_value": [{"methods": ["OFR2 in VASP"], "why": "Our set-up doesn't run it."}], "notes_on_the_results": {"notes_on_several_methods": [{"methods": ["AM05", "BLYP", "PBE in VASP 6.6.1", "B3LYP", "PBE0"], "note": "Its relaxed structure has space group Immm, to within 0.1 Å."}, {"methods": ["AM05", "BLYP", "revPBE", "RPBE", "revTPSS", "PBE+U", "B3LYP"], "note": "Its layers, chains or molecules are all but unbound in this functional, so its volume probably depends on where the relaxation stopped."}, {"methods": ["PBE in our DFT code", "revPBE", "RPBE", "revTPSS", "HSE06"], "note": "Its relaxed structure has space group Immm."}]}}